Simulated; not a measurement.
{"formula": "BaZnAs2O7", "space_group": "P2_1/c", "property": "Seebeck coefficient against doping and temperature", "of": {"carriers": "electrons"}, "method": {"name": "Boltzmann equation at a constant relaxation time, on r²SCAN's bands with spin–orbit coupling", "program": "The DFT code and BoltzTraP2 26.3.1", "known_error": "In our only tests with gaps over 1 eV in r²SCAN, on three oxides and TiCoSb, whose gaps reach 2.2 eV, it fell short of all 14 measured coefficients, typically by a third. Our checks add no k-points between the lines that a note describes, so a value can occasionally be off by several times what they show, above all where many bands cross near an edge, as in a supercell."}, "notes": ["Each mass is that of one parabolic band with as many electrons and the same conductivity or Seebeck coefficient.", "The values without an axis are for grains of all orientations side by side. In so low a symmetry the axes are the conductivity's principal ones, which are found anew at each doping and temperature.", "While one sign of carrier conducts, the coefficient depends on how the relaxation time changes with energy, and not on its length. The second set of values has scattering in proportion to the density of states, which in doped crystals missed measurements by more, nearly always falling short, and sometimes had the wrong sign.", "The highest power factor is sought among the dopings of 10¹⁷ to 10²¹ per cm³ that give the coefficient the carriers' own sign, and leave the Fermi level within 0.5 eV of the gap.", "Doping only moves the Fermi level in the static crystal's bands, which is crude at 10²¹ per cm³. Phonon drag and polarons are left out, and whether the crystal can be so doped or so heated isn't calculated.", "The remaining notes are on the crystal's structure and ground state.", "The gap in r²SCAN is typically 20 to 30% too narrow, by our tests."], "caution": "Some of these results are doubtful; see the notes after them.", "values": {"net_doping_per_cm3": [1e+18, 1e+19, 1e+20, 1e+21], "seebeck_coefficient_microvolt_per_K": {"300 K": [-390, -201, -63, null], "600 K": [-481, -286, -116, null], "900 K": [-535, -338, -157, null]}, "seebeck_coefficient_with_scattering_by_density_of_states_microvolt_per_K": {"300 K": [-344, -160, -39, null], "600 K": [-432, -238, -78, null], "900 K": [-483, -287, -111, null]}, "seebeck_coefficient_by_axis_microvolt_per_K": {"best conducting": {"300 K": [-390, -201, -63, null], "600 K": [-481, -286, -116, null], "900 K": [-535, -338, -157, null]}, "second": {"300 K": [-390, -201, -63, null], "600 K": [-481, -286, -116, null], "900 K": [-536, -339, -158, null]}, "third": {"300 K": [-390, -201, -62, null], "600 K": [-481, -286, -115, null], "900 K": [-534, -338, -156, null]}}, "conductivity_over_relaxation_time_1e18_per_ohm_m_s": {"300 K": [0.062, 0.61, 5.8, null], "600 K": [0.059, 0.59, 5.6, null], "900 K": [0.057, 0.57, 5.5, null]}, "conductivity_over_relaxation_time_by_axis_1e18_per_ohm_m_s": {"best conducting": {"300 K": [0.064, 0.63, 6.0, null], "600 K": [0.062, 0.61, 5.8, null], "900 K": [0.059, 0.59, 5.7, null]}, "second": {"300 K": [0.064, 0.63, 5.9, null], "600 K": [0.061, 0.61, 5.8, null], "900 K": [0.059, 0.59, 5.6, null]}, "third": {"300 K": [0.057, 0.57, 5.3, null], "600 K": [0.055, 0.55, 5.2, null], "900 K": [0.053, 0.53, 5.1, null]}}, "fermi_level_above_the_conduction_band_bottom_eV": {"300 K": [-0.05, 0.02, 0.17, null], "600 K": [-0.16, -0.03, 0.15, null], "900 K": [-0.29, -0.1, 0.13, null]}, "conductivity_mass_in_electron_masses": {"300 K": [0.46, 0.46, 0.49, null], "600 K": [0.48, 0.48, 0.5, null], "900 K": [0.49, 0.5, 0.52, null]}, "seebeck_mass_in_electron_masses": {"300 K": [0.45, 0.45, 0.46, null], "600 K": [0.45, 0.45, 0.46, null], "900 K": [0.46, 0.46, 0.47, null]}, "highest_power_factor_over_relaxation_time_1e10_W_per_m_K2_s": {"300 K": 2.8, "600 K": 7.6, "900 K": 14}, "doping_at_that_power_factor_per_cm3": {"300 K": 3e+19, "600 K": 7e+19, "900 K": 1e+20}, "seebeck_coefficient_at_that_power_factor_microvolt_per_K": {"300 K": -132, "600 K": -135, "900 K": -137}, "gap_of_these_bands_eV": 3.81}, "structure": {"cell": {"a": 5.644, "b": 8.556, "c": 14.504, "beta": 112.8}, "sites": [["Ba", "4e", 0.0019, 0.1529, 0.2855], ["Zn", "4e", 0.282, 0.1488, 0.6129], ["As", "4e", 0.3418, 0.6857, 0.0133], ["As", "4e", 0.4066, 0.5333, 0.6574], ["O", "4e", 0.0913, 0.6637, 0.9038], ["O", "4e", 0.1595, 0.5607, 0.6902], ["O", "4e", 0.307, 0.5913, 0.1093], ["O", "4e", 0.3239, 0.1211, 0.7639], ["O", "4e", 0.3276, 0.6133, 0.5375], ["O", "4e", 0.3642, 0.1515, 0.4854], ["O", "4e", 0.4821, 0.1536, 0.1486]], "relaxed_in": "r²SCAN", "starting_structure": "a measured one from the Crystallography Open Database"}, "ground_state": {"method": "r²SCAN", "program": "dft", "energy_above_hull_meV_per_atom": 0, "magnetic_order": "none"}, "notes_on_the_results": {"notes": ["The bands have a gap of 3.81 eV, against a gap of 3.81 eV without spin–orbit coupling.", "The sums count the calculated bands' states within 1.2 eV of the band edges, with BoltzTraP2's limit on the Fermi function's argument (fd._FD_XMAX) set to 60. For the second set, our script finds the mean squared velocity at each energy in bins of 0.005 meV, on up to eight randomly shifted k-meshes.", "BoltzTraP2 interpolated the bands from 495 k-points that symmetry leaves distinct, and misses further points near the edges by about 1 meV. The crystal's lattice planes lie up to 13.4 Å apart, so each k-point near a band edge was put on a line of 16 across the zone, at right angles to those planes. As a check, the sums were repeated with lines of half as many, and with a Fourier series that is smoother from one line to the next, each time with other random shifts. That changes the given tables of Seebeck coefficients and conductivities by 2% or less, with a coefficient's size taken as at least 86 μV/K and at most 500.", "A null Seebeck coefficient at one doping is where the Fermi level would lie over 0.5 eV beyond the gap, which wasn't calculated."]}, "run_times": {"this_property": ["r²SCAN+SOC single point with band energies, 3 runs (44 atoms, 16 k-points): from 86 s (bands at 22 k-points) to 5.7 min (bands at 64 k-points) on 16 vCPUs (Intel Xeon), summing to 10 min.", "r²SCAN+SOC single point with band energies, 4 runs (44 atoms, 16 k-points): from 3.9 min (bands at 99 k-points) to 13 min (bands at 98 k-points) on 16 vCPUs (Intel Xeon), summing to 32 min.", "BoltzTraP2, band interpolation and Boltzmann transport, 3 runs (44 atoms, 32 bands): from 16 s (251 irreducible k-points) to 28 s (495 irreducible k-points) on 4 vCPUs (AMD EPYC), summing to 72 s.", "Together these used 11 vCPU-hours."]}}